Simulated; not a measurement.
{"formula": "NbWSi4", "space_group": "C2/m", "property": "relaxed structure and formation energy", "method": {"name": "r²SCAN", "program": "our DFT code", "known_error": "On alloys and other crystals with few anions or none in our tests, it missed measured formation enthalpies by 0.05 eV per atom and volumes by 1.5% on average. Its competing phases and elements may have used any of our builds. Put on one zero, their energies agreed within 0.13 meV per atom in nine of ten, but about one magnetic run in fifty ended in another state."}, "notes": ["A learned potential took the relaxation's first steps, and DFT finished it. No distortion of lower symmetry was looked for, except any that an order of spins or orbitals brings, so the crystal may be unstable against one.", "The values with spin–orbit coupling rest on a further run, with no atom moved. All the others leave it out. In our tests on six compounds, our DFT code and VASP differed by 0.01 eV per atom on average in the coupling's effect on the formation energy.", "The hull is built from a list of measured and predicted phases of these elements, in the same method. Most of those were relaxed by a learned potential and then loosely by DFT, which in a few left the potential's cell as it was.", "In our tests the cohesive energies of 22 transition metals missed by 0.4 eV per atom on average, and a compound carries its elements' errors in proportion.", "The states at the Fermi level are averaged over about 0.1 eV.", "A label such as Si1 counts that element's sites, in the structure's order.", "The formation energy is relative to bcc Nb, bcc W and diamond Si.", "Our list of phases has no other structure of this formula, so none was compared."], "values": {"formation_energy_eV_per_atom": -0.374, "energy_above_hull_meV_per_atom": 49, "cohesive_energy_eV_per_atom": 5.89, "band_gap_eV": 0.0, "states_at_fermi_level_per_eV_per_atom": 0.25, "unenhanced_sommerfeld_coefficient_mJ_per_K2_per_mol_of_atoms": 0.58, "density_g_per_cm3": 7.69, "volume_Å3_per_atom": 14.0, "magnetic_order": "none", "formation_energy_with_spin_orbit_eV_per_atom": -0.363, "band_gap_with_spin_orbit_eV": 0.0, "states_at_fermi_level_with_spin_orbit_per_eV_per_atom": 0.25, "dimensions_of_bonding": 3, "is_polar": false, "nearest_neighbours_Å": {"Si–Si": 2.63, "W–Si": 2.63, "Nb–Si": 2.67}, "neighbours": {"Nb": "10 Si at 2.67 Å, 2 Nb at 3.24 Å and 2 W at 3.25 Å", "W": "10 Si (8 at 2.63 and 2 at 2.66 Å), 2 W at 3.24 Å and 2 Nb at 3.25 Å", "Si1": "2 W at 2.63 Å, 5 Si (3 at 2.65 and 2 at 2.70 Å) and 3 Nb at 2.67 Å", "Si2": "5 Si (2 at 2.63 and 3 at 2.65 Å), 3 W (2 at 2.63 and 1 at 2.66 Å) and 2 Nb at 2.67 Å"}, "lowest_mixture_of_other_formulas": [{"formula": "NbSi2", "space_group": "P6_422", "share_of_atoms": 0.5, "formation_energy_eV_per_atom": -0.535, "structure_is_from": "the Materials Project"}, {"formula": "WSi2", "space_group": "I4/mmm", "share_of_atoms": 0.5, "formation_energy_eV_per_atom": -0.312, "structure_is_from": "the Materials Project"}], "energy_above_that_mixture_meV_per_atom": 49}, "structure": {"cell": {"a": 8.613, "b": 3.239, "c": 6.495, "beta": 112.02}, "sites": [["Nb", "2a", 0, 0, 0], ["W", "2c", 0, 0, 0.5], ["Si", "4i", 0.3341, 0, 0.1719], ["Si", "4i", 0.3336, 0, 0.6631]], "relaxed_in": "r²SCAN", "before_relaxation": {"source": "a calculated one from the Alexandria database", "space_group": "C2/m", "cell": {"a": 8.667, "b": 3.258, "c": 6.525, "beta": 111.97}, "sites": [["Nb", "2a", 0, 0, 0], ["W", "2c", 0, 0, 0.5], ["Si", "4i", 0.3339, 0, 0.1716], ["Si", "4i", 0.3338, 0, 0.6636]]}}, "notes_on_the_results": {"notes": ["No lower state came from starting with parallel or opposed spins."]}, "run_times": {"relaxation_and_ground_state": ["The learned potential PET-MAD, first guess at the structure, which DFT may not use (6 atoms): 11 s on 4 vCPUs (Intel Xeon).", "Our DFT code, r²SCAN single point, 8 runs (6 atoms): from 9 s (484 k-points, light settings) to 23 s (1,152 k-points) on 4 vCPUs (AMD EPYC), summing to 1.8 min.", "Our DFT code, r²SCAN single point, 4 runs (12 atoms, spin-polarised, light settings): from 8 s (242 k-points) to 12 s (240 k-points) on 16 vCPUs (AMD EPYC), summing to 39 s.", "Our DFT code, r²SCAN relaxation, 2 runs (6 atoms): 8 s (480 k-points, 5 steps) and 11 s (1,152 k-points, 4 steps) on 16 vCPUs (AMD EPYC).", "Our DFT code, r²SCAN single point with band energies (6 atoms, 576 k-points, bands at 766 k-points): 8 s on 16 vCPUs (AMD EPYC).", "Our DFT code, r²SCAN single point with density of states (6 atoms, 240 k-points, 1,920-point k-mesh for the density of states): 11 s on 16 vCPUs (AMD EPYC).", "Our DFT code, r²SCAN+SOC single point with density of states (6 atoms, 240 k-points, 1,920-point k-mesh for the density of states): 15 s on 16 vCPUs (AMD EPYC).", "Together these used 32 vCPU-minutes."]}}